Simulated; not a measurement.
{"formula": "Y2Ir2Cu", "space_group": "Immm", "property": "Mössbauer parameters", "of": {"nucleus": "193Ir"}, "method": {"name": "r²SCAN", "program": "dft", "known_error": "These runs use's own PAW data, which differ from the ground state's."}, "notes": ["Spin–orbit coupling is left out, which can move the gradients at and beside Ir. In our tests it moved some heavy elements' by next to nothing, and Bi's in Bi₂Se₃ by over half."], "values": {"sites": {"Ir": {"isomer_shift_mm_per_s": 1.76, "quadrupole_splitting_mm_per_s": -5.67, "Vzz_1e21_V_per_m2": -33.7, "asymmetry": 0.76, "Vzz_axis": "along b (towards a neighbouring Ir)"}}}, "structure": {"cell": {"a": 4.189, "b": 5.681, "c": 8.195}, "sites": [["Y", "4i", 0, 0, 0.2944], ["Ir", "4g", 0, 0.2707, 0], ["Cu", "2b", 0, 0.5, 0.5]], "relaxed_in": "r²SCAN", "starting_structure": "a calculated one from the Alexandria database"}, "ground_state": {"method": "r²SCAN", "program": "dft", "energy_above_hull_meV_per_atom": 0, "magnetic_order": "none"}, "notes_on_the_results": {"notes": ["The parameters are for atoms at rest. Velocities are for the γ ray of 73 keV. The splitting has the sign of eQVzz, for the ground level's tabulated quadrupole moment Q of +751 mb (Stone, IAEA, INDC(NDS)-0833, 2021).", "By Löwdin's projections in the DFT code, Ir's d orbitals hold 8.20 electrons, and dxy + dx²−y² − (dxz + dyz)/2 − dz² is +0.18, with z along the axis of Vzz. These counts move charge from anions to cations, so they compare only between sites with like neighbours, and to about 0.03 electron. A positive imbalance makes Vzz more positive, but uneven p orbitals, which aren't counted, often outweigh it.", "The isomer shift is against Ir metal, from the density at the nucleus by a straight line that is fitted to the measured shifts of 7 sites. So few sites make the known error itself unsure, and five of them are complex ions, which we calculated in salts of our own choice."]}, "run_times": {"this_property": ["r²SCAN single point with electric field gradients (5 atoms, 4,000 k-points): 2.4 min on 4 vCPUs (Intel Xeon).", "r²SCAN single point with electric field gradients on a coarser k-mesh as a check (5 atoms, 2,025 k-points): 28 s on 4 vCPUs (Intel Xeon).", "r²SCAN single point (5 atoms, 864 k-points): 20 s on 4 vCPUs (AMD EPYC).", "Together these used 13 vCPU-minutes."]}}